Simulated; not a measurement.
{"step": "Ti(N(CH3)2)3(Cp)* → Ti(cyclo[CCHCHCHCH])(N(CH3)2)3* + H*", "covered_by": "Si*, 16 in the cell, or 8.8 a nm²", "abbreviations": {"Cp": "cyclopentadienyl, C5H5"}, "face": "C54-TiSi₂(111)", "about": "Part of a network of reactions for the thermal atomic layer deposition of TiSi2 on itself. The slab was cut from the crystal at rev-vdW-DF2's lattice (a = 4.805, b = 8.267, c = 8.541 Å), and is 6.9 Å thick, with its lowest 42% of atoms held and Si outermost. In rev-vdW-DF2 it had the lowest surface energy of 26 endings of 9 low-index faces that aren't polar, each in its smallest cell, at chemical potentials midway between those of the film's equilibria with its two neighbouring solids. In rev-vdW-DF2's tests of this slab with Cl, CO and an adatom, a finer k-mesh than the energies' moved an energy of adsorption by up to 0.01 eV (1.1%), a wider cell (where the site was the same) by 0.006 eV (0.5%), and more held layers by 0.04 eV (3.5%), where the percentages are of those energies' mean size. The film is taken to be this form of the crystal, though it may grow in another, or be amorphous.", "method": "Plane-wave PAW DFT in our DFT code. rev-vdW-DF2 made the structures and vibrations, from starts that learned potentials proposed, and r²SCAN+rVV10, optB88-vdW and RPBE are single points on those structures. optB88-vdW is close kin to rev-vdW-DF2, so their agreement shows little. RPBE has no dispersion, so it binds large fragments too weakly, to the slab and to each other. A star marks what is adsorbed. Energies are electronic, with no zero-point energy unless they say so. PET-MAD ran with D3 dispersion. The slab is Ti32Si64, with its lowest 40 atoms held, in a cell of 1.82 nm² by 30 Å, with a dipole correction. Its k-mesh is 2×2 shifted for structures and 2×2 shifted for energies, which are extrapolated from a Gaussian smearing of 0.2 eV. Each energy had a search for lower electronic states. rev-vdW-DF2's also tested for a magnet, and the other methods have spin only where it found one. In a bond or a structure the slab's atoms are marked (s) and the layer's (l), and z is from the slab's highest atom under the layer alone. Atoms count as bonded within 1.22 times the sum of their covalent radii plus 0.1 Å, and hollows of different stacking aren't told apart. Wavenumbers are with the slab held still, so by the reduced mass the stretch of a bond to one of its atoms is too low, by up to about half where that atom is much the lighter. The layer is held still too, so the stretch of a heavy atom's bond to one of its light atoms can be several times too low. The layer serves as the surface. Its atoms stay near their places in the lowest arrangement found in which all touch the slab, and none of the slab's moves by over about 1.8 Å. Each energy is taken against that layer alone. Whatever the equation names is added to the whole layer. Whether such a layer would form, or last at a process's temperature, isn't tested here. Each reactant and product is at its lowest found, in a cell of its own with the whole layer. But Ti(N(CH3)2)3(Cp)* was sought by landing the free molecule, so a lower form may lie behind a barrier. A path may pass through such a form, and the values still count from the given one.", "the_layer_alone_in_rev-vdW-DF2": {"copies_by_their_bonds": {"Si to 2 Si and 1 Ti": 7, "Si to 4 Si and 2 Ti": 5, "Si to 2 Si and 2 Ti": 2, "Si to 3 Si and 2 Ti": 1, "Si to 1 Si and 1 Ti": 1}, "contacts_of_bonding_length_between_copies": {"Si–Si": 14}, "it_rebuilds_the_face": "It moves atoms of the slab by up to about 1.2 Å."}, "search": "The learned potential PET-MAD began 18 scans and 40 guesses with the bonds half made, and refined the lowest. DFT tried 2 of its lowest paths, and a lower one may exist. Moves between sites are taken to be faster than the step.", "known_errors": ["Against 15 barriers of small molecules on Ru, Rh, Ir and NiAl, derived from measurements (three are those of functionals that match molecular beams, one of them RPBE), the mean absolute error was 0.41 eV (46% of the mean size) in rev-vdW-DF2, 0.50 (55%) in r²SCAN+rVV10, 0.35 (39%) in optB88-vdW and 0.16 (18%) in RPBE. On average rev-vdW-DF2 put the 7 from the gas 0.56 eV (77%) too low, the 5 splittings on the surface 0.29 eV (31%) too low and the 3 recombinations 0.28 eV (22%) too high. In rev-vdW-DF2, 29 differences between them of over 0.2 eV (0.87 on average) were 58% off, and 86% had the right sign. So rev-vdW-DF2 missed our pass mark (0.2 eV and 25%, with differences under 50% off and 85% right in sign). RPBE met it. Trends between faces are barely tested. No measured case had a halogen, a precursor or a large ligand, or was on Mo or a silicide.", "In all 26 whole reactions that were checked against tabulated enthalpies (of metal halides, carbonyls and RuO₄), all four methods put the way from the gaseous precursor to the film too far uphill, by a mean 1.6 to 1.9 eV a molecule (47% to 57% of the mean size). Their spread doesn't show this error, and how it's shared among the steps is unknown.", "That check is of clean faces. Among spectators only two values were checked, water's binding among O on Ru and CO's barrier to burning among O on Rh (with 0.44 of a layer, against the measured 0.5), and the mean absolute error was 0.18 eV (20% of the mean size) in rev-vdW-DF2, 0.33 (37%) in r²SCAN+rVV10, 0.18 (21%) in optB88-vdW and 0.27 (30%) in RPBE. These are too few for a pass.", "A lower arrangement may exist. A fragment that is no step's reactant has seldom had such a start.", "Of 161 random states and tops on covered faces, a search twice as long from another seed found one lower by over 0.1 eV for 29 (18%), by 1.12 eV at most, and only a higher one for 25. It found one for 1 of the 2 that had none.", "In 14 random cases with no spin in the narrower cells, VASP's r²SCAN+rVV10 gave the saddles' heights over their two ends within 0.008 eV of this program's on average (1.0% of their mean size), and 0.04 eV at worst."], "outcome": "The top is a saddle that was converged on DFT's forces, with a negative curvature along its mode. DFT relaxations from its two sides gave the structures before and after it. Those could stop at 0.05 eV/Å, so either may be a shelf and no true minimum.", "top_above_the_reactants_eV": {"covered": {"rev-vdW-DF2": 1.13, "r²SCAN+rVV10": 1.19, "optB88-vdW": 1.18, "RPBE": 1.46, "range": "0.33 eV, 27% of their mean size (0.06 eV without RPBE)"}, "clean": {"rev-vdW-DF2": 1.04, "r²SCAN+rVV10": 1.11, "optB88-vdW": 1.17, "RPBE": 1.35}}, "top_above_the_free_molecule_eV": {"covered": {"r²SCAN+rVV10": -0.44, "optB88-vdW": -0.41, "RPBE": 1.81, "signs": "differ, but only by RPBE's"}, "clean": {"rev-vdW-DF2": -0.19, "r²SCAN+rVV10": -0.25, "optB88-vdW": -0.21, "RPBE": 1.83}}, "rise_of_the_top_from_the_clean_face_eV": {"r²SCAN+rVV10": -0.19, "optB88-vdW": -0.21, "RPBE": -0.03, "signs": "too near zero to tell"}, "rates": {"about": "By transition-state theory, at kT/h over the highest in free energy of the top and the two sides, with no tunnelling, diffusion or count of equivalent paths. Where two fragments meet, a constant is per site, and is to be multiplied by both coverages. The adsorbate's atoms vibrate harmonically on a rigid slab, with imaginary modes and those under 50 cm⁻¹ raised to that, which understates the entropy of what is loosely bound. They leave out the layer's own vibrations and the entropy of its arrangements. The products apart have no energy here, so no rise to them is counted.", "°C": [200, 300, 400], "forward": {"rev-vdW-DF2_zero_point_change_to_the_top_eV": -0.2, "rev-vdW-DF2_prefactor_over_the_top_at_300_°C_per_s": "4.8e+12", "log10_rate_constant_per_s": {"rev-vdW-DF2": [2.8, 4.5, 5.8], "r²SCAN+rVV10": [2.1, 4.0, 5.3], "optB88-vdW": [2.2, 4.1, 5.4], "RPBE": [-0.8, 1.6, 3.3], "range": [3.6, 2.9, 2.5], "range_without_RPBE": [0.7, 0.5, 0.5]}}, "from_the_gas": {"about": "Of an ideal gas that is trapped at every collision, and then either leaves or takes this step, on 15 sites a nm².", "collisions_per_site_and_s_at_10_Pa": [5200.0, 4700.0, 4300.0], "log10_chance_per_collision": {"rev-vdW-DF2": [-3.2, -3.9, -4.4], "r²SCAN+rVV10": [-2.3, -3.2, -3.7], "optB88-vdW": [-2.6, -3.4, -3.9], "RPBE": [-26.2, -22.9, -20.5], "range": [23.9, 19.7, 16.8], "range_without_RPBE": [0.9, 0.7, 0.7]}}}, "in_rev-vdW-DF2": {"apart": {"Ti(N(CH3)2)3(Cp)*": "N to 1 Si"}, "along_the_path": {"before": {"eV_against_the_top_on_the_structures_mesh": -1.03, "parting_C33–H34_Å": 1.09, "bonded": "N to 1 Si"}, "top": {"eV_against_the_top_on_the_structures_mesh": 0.0, "parting_C33–H34_Å": 1.42, "bonded": "Ti to 1 Si; N to 1 Si; C to 1 Si; H to 1 Si"}, "after": {"eV_against_the_top_on_the_structures_mesh": -0.59, "parting_C33–H34_Å": 2.52, "bonded": "Ti to 1 Si; N to 1 Si; C to 1 Si; H to 1 Si"}}, "at_the_top": {"bonds_to_the_slab_Å": {"Ti1–Si(l)": [3.11], "N6–Si(l)": [1.88], "C33–Si(l)": [1.97], "H34–Si(l)": [1.8]}, "own_bonds_Å": {"Ti1–N6": 2.33, "C2–N6": 1.49, "N6–C7": 1.48, "Ti1–N15": 1.97, "C11–N15": 1.45, "N15–C16": 1.45, "Ti1–N24": 1.91, "C20–N24": 1.47, "N24–C25": 1.45, "Ti1–C29": 2.4, "Ti1–C31": 2.39, "C29–C31": 1.41, "Ti1–C33": 2.38, "C31–C33": 1.45, "Ti1–C35": 2.32, "C33–C35": 1.46, "Ti1–C37": 2.37, "C29–C37": 1.42, "C35–C37": 1.41}, "bader_charge_e": -0.85, "bader_charges_e": {"Ti1": 1.82, "C2": 0.28, "N6": -1.36, "C7": 0.28, "C11": 0.34, "N15": -1.08, "C16": 0.34, "C20": 0.29, "N24": -1.08, "C25": 0.34, "C29": -0.11, "C31": -0.14, "C33": -0.64, "C35": -0.18, "C37": -0.1}, "work_function_eV": {"the_layer_alone": 4.85, "with_it": 3.73}, "wavenumbers_cm-1": "830i 35 49 55 57 72 84 98 105 133 154 160 174 180 190 197 210 216 223 231 243 248 252 270 284 313 323 330 351 360 388 394 417 450 492 528 564 568 655 764 789 822 824 836 865 884 893 918 936 1000 1002 1026 1030 1034 1048 1053 1057 1058 1067 1085 1098 1100 1104 1120 1127 1129 1171 1196 1216 1228 1269 1349 1376 1380 1384 1400 1402 1404 1406 1408 1413 1419 1423 1425 1431 1433 1438 1441 1451 1453 1455 1459 2837 2846 2868 2873 2878 2884 2893 2898 2910 2917 2964 2974 3020 3020 3031 3032 3047 3056 3100 3116 3127 3141", "structure_Å": "Ti1 0.00 0.00 3.84; C2 1.40 2.89 3.39; H3 1.42 3.89 2.92; H4 2.32 2.36 3.09; H5 1.40 3.03 4.49; N6 0.19 2.15 2.97; C7 -0.97 3.05 3.16; H8 -1.01 3.40 4.21; H9 -0.87 3.94 2.51; H10 -1.91 2.55 2.91; C11 0.54 -0.02 6.81; H12 0.95 0.71 7.54; H13 -0.20 -0.64 7.35; H14 1.36 -0.67 6.48; N15 -0.07 0.68 5.69; C16 -1.16 1.51 6.17; H17 -1.82 0.95 6.86; H18 -1.78 1.89 5.35; H19 -0.77 2.38 6.74; C20 2.74 -0.06 4.39; H21 3.48 0.11 3.59; H22 3.26 -0.50 5.25; H23 2.35 0.92 4.71; N24 1.66 -0.94 3.93; C25 2.19 -2.28 3.76; H26 3.03 -2.28 3.04; H27 1.44 -2.99 3.41; H28 2.60 -2.65 4.72; C29 -1.09 -2.12 4.12; H30 -0.69 -2.88 4.79; C31 -0.78 -1.98 2.75; H32 -0.12 -2.61 2.16; C33 -1.50 -0.85 2.20; H34 -0.56 0.10 1.74; C35 -2.24 -0.30 3.33; H36 -2.93 0.55 3.27; C37 -2.01 -1.10 4.47; H38 -2.44 -0.94 5.46; Si(l) 0.31 1.58 1.19; Si(l) -2.31 -1.00 0.41"}}, "notes": ["Ti(N(CH3)2)3(Cp)* is taken as it lands from the gas, with no full bond from its Ti to the slab. A form with one may be much lower, and may be the one in which it lands on another face.", "In RPBE the reactant lies above the free molecule at this structure, so barriers and rates from that state mean little there."], "run_times": ["a search for a fragment's layers with the learned potential PET-MAD (136 atoms): 6,369 s on 16 vCPUs (AMD EPYC).", "anneals by molecular dynamics, and relaxations with a learned potential, and not DFT (112 atoms): 98 s on one shared H100.", "relaxations with a learned potential, and not DFT (112 atoms): 3 s on one shared H100.", "rev-vdW-DF2 relaxation of a slab in our DFT code, 4 runs (112 atoms): 106 to 187 s each on 16 vCPUs (AMD EPYC).", "rev-vdW-DF2 single point on a slab in our DFT code, with a search for lower electronic states, 4 runs (112 to 150 atoms): 86 to 497 s each on 16 vCPUs (AMD EPYC, Intel Xeon).", "a search for a fragment's poses with the learned potential PET-MAD (150 atoms): 1,742 s on 16 vCPUs (Intel Xeon).", "a search for a step's saddles with the learned potential PET-MAD (150 atoms): 4,912 s on 16 vCPUs (Intel Xeon).", "rev-vdW-DF2 search for a saddle and its ends in our DFT code, with the learned potential PET-MAD choosing the steps (150 atoms): 3,801 s on 16 vCPUs (Intel Xeon).", "r²SCAN+rVV10 single point on a slab in our DFT code, with a search for lower electronic states, 2 runs (112 to 150 atoms): 220 to 449 s each on 16 vCPUs (Intel Xeon).", "optB88-vdW single point on a slab in our DFT code, with a search for lower electronic states, 2 runs (112 to 150 atoms): 123 to 178 s each on 16 vCPUs (Intel Xeon).", "RPBE single point on a slab in our DFT code, with a search for lower electronic states, 2 runs (112 to 150 atoms): 42 to 75 s each on 16 vCPUs (AMD EPYC, Intel Xeon).", "rev-vdW-DF2 force constants of an adsorbate by finite differences in our DFT code, 7 runs (150 atoms): 906 to 2,141 s each on 16 vCPUs (AMD EPYC, Intel Xeon)."]}